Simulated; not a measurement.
{"formula": "PbCdZnF6", "space_group": "P-31c", "property": "Bader charges", "method": {"name": "r²SCAN, with Bader's analysis of the density", "program": "our DFT code", "known_error": "In our tests on over 100 crystals, our DFT code's and VASP's mean charges of an element differed by 0.01 e in the median, and by about 0.3 e at most, in perchlorates, where our DFT code's match a calculation with all the electrons."}, "notes": ["A Bader charge is not an oxidation state: in a salt it's usually smaller, and in an alloy it also counts how the atoms share the space.", "Our own script averages the atoms' charges, and gives any maximum of the density on a bond between two like atoms of a non-metal or metalloid to those atoms.", "The values leave out spin–orbit coupling.", "The remaining notes are on the crystal's structure and ground state.", "Without spin–orbit coupling, the gap in r²SCAN of a halide of Tl or Pb is typically about 10% too narrow.", "With spin–orbit coupling a gap in r²SCAN is usually too narrow, so it needn't be nearer the real one than the gap without."], "values": {"mean_charges_e": {"Pb": 1.65, "Cd": 1.5, "Zn": 1.51, "F": -0.78}, "mean_basin_volumes_Å3": {"Pb": 22.5, "Cd": 14.7, "Zn": 8.6, "F": 15.6}}, "structure": {"cell": {"a": 5.618, "c": 10.244}, "sites": [["Pb", "2b", 0, 0, 0], ["Cd", "2c", "1/3", "2/3", 0.25], ["Zn", "2d", "2/3", "1/3", 0.25], ["F", "12i", 0.0263, 0.371, 0.6399]], "relaxed_in": "r²SCAN", "starting_structure": "a calculated one from the Alexandria database"}, "ground_state": {"method": "r²SCAN", "program": "our DFT code", "energy_above_hull_meV_per_atom": 42, "magnetic_order": "none"}, "run_times": {"this_property": ["Our DFT code, r²SCAN single point with Bader charges (18 atoms, 196 k-points): 37 s on 4 vCPUs (Intel Xeon)."]}}